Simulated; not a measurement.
{"formula": "TlPbI3", "space_group": "Cmcm", "property": "refractive index and optical absorption", "method": {"name": "r²SCAN with spin–orbit coupling, by independent particles, with the shift that would give HSE06's gap without the coupling, and without excitons, local fields or phonons", "program": "dft", "known_error": "In our tests it missed 15 measured gaps of compounds of Tl, Pb or Bi by 0.4 eV on average, mostly too low, and eight refractive indices were 4% too high."}, "notes": ["Each transition is smeared by 0.1 eV, which limits how well an onset is placed.", "If this is a halide perovskite, its gap with the coupling is far too narrow: in our tests by 0.5 eV with germanium, and in static cubic cells by 1.1 to 2.1 with tin and 1.5 with lead.", "The remaining notes are on the crystal's structure and ground state.", "Without spin–orbit coupling, the gap in r²SCAN+rVV10 of a halide of Tl or Pb is typically about 10% too narrow.", "With spin–orbit coupling a gap in r²SCAN+rVV10 is usually too narrow, so it needn't be nearer the real one than the gap without."], "caution": "Some of these results are doubtful; see the notes after them.", "values": {"refractive_index_at_long_wavelengths": 2.6, "electronic_permittivity": 6.78, "refractive_index_at_589_nm": 3.04, "refractive_index_at_589_nm_by_polarisation": {"along a": 3.14, "along b": 2.96, "along c": 3.02}, "birefringence_at_long_wavelengths": 0.1, "birefringence_at_589_nm": 0.181, "abbe_number": null, "onset_of_direct_absorption_at_1_per_μm_eV": 2.17, "onset_above_band_gap_eV": 0.22, "onset_of_direct_absorption_at_10_per_μm_eV": 2.58, "direct_absorption_at_589_nm_per_μm": 0.72, "efficiency_of_an_ideal_solar_cell_0.5_μm_thick_by_direct_absorption_percent": 18.2}, "structure": {"cell": {"a": 4.617, "b": 14.915, "c": 11.796}, "sites": [["Tl", "4c", 0, 0.2473, 0.25], ["Pb", "4a", 0, 0, 0], ["I", "4c", 0, 0.919, 0.25], ["I", "8f", 0, 0.356, 0.5583]], "relaxed_in": "r²SCAN+rVV10", "starting_structure": "a measured one from the Crystallography Open Database"}, "measured": ["The measured optical gap is 2.17 eV, at an unstated temperature, by optical absorption, on a single crystal, taken here to be of the form with space group Cmcm (Hany et al., Materials Science in Semiconductor Processing, 2020).", "A measured optical gap includes the effect of vibrations, which usually narrow it, by as much as 1 eV in the widest gaps. The exciton's binding lowers it too, and only some calculations include that. It can lie above a calculated one where the gap is indirect or forbidden, or where it is read from a Tauc plot, which depends on the kind of transition that is assumed."], "ground_state": {"method": "r²SCAN+rVV10", "program": "dft", "energy_above_hull_meV_per_atom": 0, "magnetic_order": "none"}, "notes_on_the_results": {"notes": ["Every transition is moved up by 0.32 eV, which without the coupling would make the least direct gap 2.79 eV, as in HSE06. The coupling narrows r²SCAN's least direct gap by 0.81 eV, to 1.67 eV, which the shift makes 1.99 eV. It narrows r²SCAN's band gap by 0.81 eV, and the same change turns the 2.76 eV in HSE06 into 1.95 eV.", "The absorption at 589 nm is rough: near that height above the edge, a sum on this k-mesh without the coupling is up to 20% off the converged absorption. The absorption that is given below without the coupling is the converged one.", "Some polarisation reaches 1 per μm at 2.08 eV, and at 2.26 eV all of them do, a spread of 0.18 eV. By axis, it is first reached at 2.26 eV along a, 2.14 eV along b and 2.08 eV along c.", "Up to 9 eV, the mean ε₂, smoothed, has peaks of 8.3 at 3.4 eV and 9.0 at 4.1 eV.", "Light of 589 nm lies above the direct gap, so the index there is the real part of a complex one, which we haven't tested and which can change fast with the wavelength. The mean index rises by 0.5256 from 656 to 486 nm, for an Abbe number of 3.9, which doesn't count, since the crystal absorbs at or near those wavelengths.", "Sunlight (AM1.5G) offers 15.6 mA/cm² above the band gap of 1.95 eV, of which a film 500 nm thick on a mirror, with no reflection at its front, absorbs 12.0. With only the radiative loss of a perfect absorber with that gap, a film's efficiency would be 18.2%.", "Without the coupling, by the same functional and shift, absorption would reach 1 per μm at 3.13 eV, which is 0.37 eV above its band gap of 2.76 eV; the spread between polarisations would be 0.30 eV; the index at 589 nm would be 2.71; the Abbe number would be 8.3; a film's efficiency would be 4.2%.", "The remaining notes are on the crystal's structure and ground state.", "An estimate puts this formula's other structure higher. It rests on a stored DFT result in the DFT code's r²SCAN, shifted by a fit to the scale of the DFT code's r²SCAN+rVV10. Only the shift depends on a structure that a learned potential relaxed."]}, "run_times": {"this_property": ["r²SCAN single point, 2 runs (10 atoms): 16 s (24 k-points) and 33 s (96 k-points) on 4 vCPUs (AMD EPYC).", "r²SCAN single point with band energies, 2 runs (10 atoms, 24 k-points): 17 s (bands at 4 k-points) and 40 s (bands at 49 k-points) on 4 vCPUs (AMD EPYC).", "HSE06 single point with band energies (10 atoms, 24 k-points, bands at 5 k-points): 25 s on 16 vCPUs (AMD EPYC).", "r²SCAN+SOC single point with band energies (10 atoms, 24 k-points, with a search for the band edges over many further k-points): 19 s on 16 vCPUs (AMD EPYC).", "r²SCAN+SOC single point with independent-particle optics (10 atoms, 48 k-points, 1,296-point k-mesh for the optics, 136 empty bands): 32 min on 32 vCPUs (AMD EPYC).", "r²SCAN single point with independent-particle optics (10 atoms, 48 k-points, 1,296-point k-mesh for the optics, 68 empty bands): 3.1 min on 16 vCPUs (AMD EPYC).", "r²SCAN single point with independent-particle optics (10 atoms, 48 k-points, 68 empty bands): 6.9 min on 4 vCPUs (AMD EPYC).", "Together these used 19 vCPU-hours."]}}